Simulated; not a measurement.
{"formula": "LiTcO4·3H2O", "space_group": "P6_3mc", "property": "second-order optical susceptibility", "method": {"name": "r²SCAN perturbation theory to third order, for the electrons at low frequency with the ions held, on the structure from r²SCAN+rVV10", "program": "The DFT code, with our own scripts for the figures over directions", "known_error": "In our tests on 17 crystals with gaps over 1.5 eV in r²SCAN, a main entry was typically 15% from the one measured with infrared light and at worst 3 times it, in NaNO₂, and small entries were far rougher."}, "notes": ["The response has local fields but no excitons, and keeps r²SCAN's own gap, which is about 4.0 eV on its k-mesh, though a mesh can miss the band edges.", "d is half of χ⁽²⁾, in Voigt's notation with x along a and z along c. Symmetry, and Kleinman's at low frequency, gives the entries that aren't listed, and all change sign in the inverted crystal.", "A powder's d is Kurtz and Perry's root mean square over orientations, which ignores phase matching. The largest d is a size, without its sign.", "Miller's ratio is the powder's d over the cube of the mean linear susceptibility.", "The groups that contain hydrogen are held in one orientation here. In a real crystal such groups often turn or are disordered, which can average their share of the effect away.", "The remaining notes are on the crystal's structure and ground state.", "The gap in r²SCAN+rVV10 is typically 20 to 30% too narrow, by our tests."], "structure": {"cell": {"a": 7.782, "c": 5.3}, "sites": [["Li", "2a", 0, 0, 0], ["Tc", "2b", "1/3", "2/3", 0.2021], ["O", "2b", "1/3", "2/3", 0.8808], ["O", "6c", 0.1216, 0.8784, 0.7498], ["O", "6c", 0.454, 0.546, 0.3062], ["H", "12d", 0.0667, 0.3314, 0.7543]], "relaxed_in": "r²SCAN+rVV10", "starting_structure": "a calculated one from the Materials Project"}, "values": {"powder_d_pm_per_V": 1.11, "largest_d_with_pump_and_harmonic_polarised_alike_pm_per_V": 1.32, "light_polarised_for_that_d": "at θ = 52° from z, at any φ", "d_pm_per_V": {"d31": 1.09, "d33": 0.3}, "refractive_indices_for_light_polarised": {"across c": 1.684, "along c": 1.615}, "miller_ratio_pm_per_V": 0.204}, "ground_state": {"method": "r²SCAN+rVV10", "program": "dft", "energy_above_hull_meV_per_atom": 0, "magnetic_order": "none"}, "run_times": {"this_property": ["r²SCAN DFPT Raman tensors and χ⁽²⁾ with their ground state (30 atoms, 12 k-points, 36-point k-mesh for the density and further k-points of its own for the field's response): 52 s on 16 vCPUs (AMD EPYC)."]}}